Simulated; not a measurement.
{"formula": "PBr5", "space_group": "Pbcm", "property": "electric field gradients and quadrupole couplings", "method": {"name": "r²SCAN+rVV10", "program": "dft", "known_error": "In our tests on 74 crystals, 83 quadrupole couplings of various elements lay typically 10% from the measured ones, and within 25% four times in five, though small ones can be far off."}, "notes": ["The gradients are for atoms at rest. Vzz is the tensor's principal value of largest size. A coupling is the size of eQVzz/h, for the isotope's tabulated quadrupole moment Q (Stone, IAEA, INDC(NDS)-0833, 2021). A site's number counts its element's sites in the structure's order.", "The remaining notes are on the crystal's structure and ground state.", "The gap of a halide in r²SCAN+rVV10 is typically 25 to 35% too narrow, by our tests."], "caution": "The crystal's structure or ground state is in some doubt; see the notes after the results.", "values": {"sites": {"P": {"Vzz_1e21_V_per_m2": -0.34, "asymmetry": 0.75}, "Br1": {"Vzz_1e21_V_per_m2": 74.9, "asymmetry": 0.0, "Vzz_axis": "towards a neighbouring P", "isotope": "79Br", "quadrupole_coupling_size_MHz": 559, "highest_NQR_line_MHz": 279}, "Br2": {"Vzz_1e21_V_per_m2": 74.5, "asymmetry": 0.01, "Vzz_axis": "towards a neighbouring P", "isotope": "79Br", "quadrupole_coupling_size_MHz": 556, "highest_NQR_line_MHz": 278}, "Br3": {"Vzz_1e21_V_per_m2": 7.33, "asymmetry": 0.06, "Vzz_axis": "towards a neighbouring Br", "isotope": "79Br", "quadrupole_coupling_size_MHz": 54.7, "highest_NQR_line_MHz": 27.4}, "Br4": {"Vzz_1e21_V_per_m2": 75.6, "asymmetry": 0.02, "Vzz_axis": "towards a neighbouring P", "isotope": "79Br", "quadrupole_coupling_size_MHz": 565, "highest_NQR_line_MHz": 282}}}, "structure": {"cell": {"a": 5.62, "b": 17.189, "c": 8.105}, "sites": [["P", "4d", 0.0319, 0.1365, 0.25], ["Br", "4d", 0.1656, 0.7464, 0.25], ["Br", "4d", 0.2152, 0.5398, 0.25], ["Br", "4d", 0.3914, 0.9076, 0.25], ["Br", "8e", 0.2595, 0.1289, 0.0324]], "relaxed_in": "r²SCAN+rVV10", "starting_structure": "a calculated one from the Open Quantum Materials Database"}, "ground_state": {"method": "r²SCAN+rVV10", "program": "dft", "energy_above_hull_meV_per_atom": 0, "magnetic_order": "none"}, "notes_on_the_results": {"notes": ["By Löwdin's projections, Br1's p orbital along the axis of Vzz holds 1.24 electrons, and the two across it 1.91 each on average; Br2's p orbital along the axis of Vzz holds 1.24 electrons, and the two across it 1.90 each on average; Br4's p orbital along the axis of Vzz holds 1.23 electrons, and the two across it 1.91 each on average. These counts move charge from anions to cations, so they compare only between sites with like neighbours, and to about 0.03 electron. In our tests such counts followed large changes of a gradient, but not always those of about 10%.", "The remaining notes are on the crystal's structure and ground state.", "The crystal's relaxation moved far from the starting structure.", "Learned potentials relaxed some other structures of this formula and put them higher, and DFT didn't calculate them, so one may still be lower."]}, "run_times": {"this_property": ["r²SCAN+rVV10 single point with electric field gradients (24 atoms, 60 k-points): 12 s on 16 vCPUs (Intel Xeon).", "r²SCAN+rVV10 single point (24 atoms, 60 k-points): 17 s on 16 vCPUs (Intel Xeon).", "Together these used 7.7 vCPU-minutes."]}}